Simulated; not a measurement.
{"material": "amorphous Zr₅₆Zn₃₅Al₉ oxide", "family": "optical oxide films and glasses", "design": {"base": "Zr", "second": "Zn", "second_percent": 35, "third": "Al", "third_percent": 9, "fourth": null, "fourth_percent": 0}, "nominal_atomic_percent": {"Al": 3.45, "O": 61.61, "Zn": 13.44, "Zr": 21.5}, "method": "One cell of this glass, which learned potentials quenched from the melt and DFT then relaxed. One cell's values scatter about the glass's. Springs kept the hot anions from pairing. So fast a quench leaves more disorder than a real glass has, and the composition may really crystallise or unmix. VASP then calculated the cells in r²SCAN+rVV10 at one k-point, without spin. A cell counts as relaxed if no force is over 0.15 eV/Å. A learned potential proposes how the ions follow a strain or a field, and directions in which it slides are pinned. That can leave one cell's modulus a fifth too high. The moduli are Voigt's averages, an upper bound. Neighbours are counted within 1.32 times the cation's usual distance to its three nearest anions, and their means are over the cations. The mean bond length averages each kind of bond's median. The formation energy is from the elements' crystals and molecules, whose runs had their own cutoff and k-meshes, with no correction. The electrons' responses are plain r²SCAN's. The spectrum is of independent electrons on a finer mesh, with the empty bands raised by HSE06's shift. Tauc's line is fitted where α is 30,000 to 200,000 per cm, and no gap is given where it ends well below the cells' lowest transitions. The index is at 633 nm, from ε∞ in a finite field, with that spectrum's dispersion.", "check_against_measurements": {"summary": "Against measurements on dense films and bulk glasses of oxides and oxynitrides, this method's mean error, and its root-mean-square error in a change, were: density 1% low and 5% (45 cases); Young's modulus 18% low and 21% (29 cases); index 1% high and 3% (34 cases); dielectric constant κ 3% low and 37% (76 cases); Tauc gap 13% low and 23% (31 cases, and 1 with no value). Over amorphous materials of all sorts, they were 1% high and 2% for 50 bond lengths, and 1% high and 13% for 53 coordination numbers. No formation energy or thermal conductivity was compared.", "properties": {"density": {"bar": "met", "least_change_taken_as_resolved": "12%"}, "Young's modulus": {"bar": "missed, with an error in a change of 21% (23% among films), against a bar of 11% and 64% for predicting no change", "least_change_taken_as_resolved": "26%"}, "refractive index": {"bar": "missed, with an error in a change of 4.1% among films, against a bar of 3.5% and 19% for predicting no change", "least_change_taken_as_resolved": "7%"}, "dielectric constant κ": {"bar": "missed, with an error in a change of 37% (45% among films), against a bar of 15% and 90% for predicting no change", "least_change_taken_as_resolved": "57%"}, "Tauc gap": {"bar": "missed, with an error in a change of 23%, against a bar of 9% and 39% for predicting no change", "least_change_taken_as_resolved": "26%"}, "mean bond length": {"bar": "missed, with an error in a change of 2.7% among films, against a bar of 2% and 22% for predicting no change", "least_change_taken_as_resolved": "4%"}, "mean coordination number": {"bar": "missed, with an error in a change of 13% (15% among films), against a bar of 10% and 69% for predicting no change", "least_change_taken_as_resolved": "17%"}}}, "known_limit": "In the comparison with measurements, five of nine films with much La or Zr had a calculated κ of 1.6 to 1.8 times the measured one, though two of LaLuO₃ had a third too little. So a rise in κ that comes from adding either may not be real.", "atoms_in_the_cell": {"Al": 4, "O": 64, "Zn": 14, "Zr": 22}, "density_g_per_cm3": 5.353, "youngs_modulus_gpa": 134.957, "mean_coordination": 5.45, "mean_bond_length_angstrom": 2.063, "formation_energy_ev_per_atom": -3.046, "static_dielectric_constant": 20.749, "refractive_index": 2.095, "tauc_gap_ev": 5.021, "bulk_modulus_gpa": 119.46, "shear_modulus_gpa": 51.443, "electronic_dielectric_constant": 4.245, "hse06_gap_between_levels_at_gamma_ev": 4.839, "failures": [], "structure_from_the_learned_potential": {"cubic_cell_side_angstrom": 10.807, "positions_angstrom": {"Al": [[5.195, 4.927, 9.976], [1.748, 9.604, 2.598], [0.251, 8.276, 4.572], [2.481, 4.018, 0.078]], "O": [[2.808, 4.733, 1.713], [8.275, 3.216, 9.203], [9.648, 1.48, 0.278], [10.066, 2.194, 7.218], [3.372, 9.682, 3.218], [6.405, 8.988, 0.544], [2.461, 2.397, 8.129], [0.754, 3.712, 10.727], [7.289, 1.374, 7.099], [1.426, 10.594, 1.24], [6.977, 0.679, 4.624], [6.376, 9.32, 7.974], [4.181, 10.776, 10.469], [8.789, 3.899, 2.042], [9.927, 9.276, 0.614], [2.361, 5.449, 4.187], [6.466, 2.601, 1.81], [5.053, 7.457, 9.457], [1.073, 7.984, 2.751], [5.279, 3.188, 10.151], [8.147, 8.453, 9.713], [9.566, 8.455, 3.472], [2.398, 9.203, 9.263], [4.607, 1.05, 5.329], [8.07, 6.963, 1.648], [3.977, 2.441, 2.529], [7.879, 9.555, 5.935], [8.915, 10.644, 8.893], [10.466, 8.83, 6.225], [5.753, 5.552, 0.806], [2.075, 6.886, 7.882], [7.202, 3.196, 4.428], [5.275, 6.397, 6.185], [9.193, 5.933, 10.243], [5.403, 3.6, 7.334], [2.266, 10.569, 7.029], [2.23, 4.049, 6.258], [9.547, 0.881, 4.517], [10.586, 5.656, 2.26], [4.605, 3.618, 4.767], [2.002, 7.923, 5.471], [7.567, 5.736, 4.329], [8.136, 6.951, 7.558], [2.862, 2.24, 0.054], [10.647, 8.462, 8.708], [6.656, 9.046, 3.429], [2.297, 1.774, 4.938], [1.049, 10.137, 4.163], [4.519, 9.321, 5.756], [4.713, 1.023, 7.914], [4.93, 7.171, 3.288], [10.654, 6.404, 4.91], [6.657, 0.904, 10.291], [3.698, 7.873, 0.995], [7.96, 4.183, 6.62], [10.726, 5.191, 7.758], [1.069, 2.494, 2.611], [1.095, 7.031, 0.072], [5.369, 0.338, 2.25], [3.433, 5.207, 9.946], [8.238, 0.098, 2.024], [10.121, 3.511, 4.832], [0.881, 0.716, 9.574], [6.669, 5.486, 9.171]], "Zn": [[4.205, 6.109, 1.9], [0.495, 1.402, 4.184], [0.572, 9.656, 10.232], [8.382, 1.993, 1.707], [4.147, 7.52, 5.049], [9.73, 1.586, 9.01], [1.65, 6.148, 2.524], [0.819, 3.203, 7.401], [0.135, 6.551, 9.254], [6.984, 7.204, 3.374], [10.012, 4.558, 0.637], [7.008, 4.434, 1.659], [5.415, 9.533, 9.637], [6.051, 7.321, 7.685]], "Zr": [[1.372, 8.764, 7.38], [8.624, 2.219, 5.735], [2.654, 3.451, 3.632], [5.719, 1.986, 3.692], [9.424, 5.005, 3.88], [2.987, 10.531, 5.094], [8.366, 10.101, 3.888], [1.438, 5.857, 6.081], [6.228, 4.692, 5.667], [5.087, 9.152, 2.165], [0.82, 1.661, 0.72], [2.994, 7.363, 10.001], [6.559, 2.275, 8.757], [6.082, 10.569, 6.364], [8.671, 5.069, 8.269], [3.813, 2.581, 6.627], [8.178, 10.289, 10.794], [2.857, 0.589, 8.998], [10.062, 7.586, 1.586], [4.844, 1.624, 0.724], [8.778, 8.915, 7.683], [7.174, 7.036, 10.59]]}}, "structure_relaxed_by_dft": {"cubic_cell_side_angstrom": 10.794, "positions_angstrom": {"Al": [[5.235, 4.897, 9.994], [1.738, 9.616, 2.609], [0.227, 8.253, 4.576], [2.487, 4.004, 0.063]], "O": [[2.8, 4.714, 1.702], [8.228, 3.206, 9.022], [9.621, 1.493, 0.25], [10.181, 2.293, 7.275], [3.362, 9.721, 3.228], [6.4, 8.96, 0.532], [2.516, 2.404, 8.19], [0.759, 3.704, 10.644], [7.302, 1.368, 7.012], [1.428, 10.565, 1.216], [6.764, 0.459, 4.519], [6.367, 9.296, 7.965], [4.192, 10.757, 10.463], [8.831, 3.864, 2.052], [9.919, 9.274, 0.634], [2.246, 5.369, 4.208], [6.423, 2.666, 1.853], [5.03, 7.445, 9.426], [1.079, 7.987, 2.792], [5.291, 3.161, 10.091], [8.163, 8.44, 9.704], [9.543, 8.437, 3.474], [2.421, 9.188, 9.242], [4.549, 1.088, 5.371], [8.104, 6.96, 1.623], [3.933, 2.376, 2.519], [7.846, 9.51, 5.922], [8.855, 10.667, 8.871], [10.449, 8.842, 6.221], [5.783, 5.539, 0.82], [2.065, 6.888, 7.9], [7.189, 3.014, 4.528], [5.363, 6.395, 6.101], [9.189, 5.898, 10.195], [5.493, 3.578, 7.266], [2.257, 10.575, 7.022], [2.332, 4.159, 6.457], [9.453, 0.892, 4.616], [10.584, 5.641, 2.271], [4.564, 3.631, 4.725], [1.957, 7.891, 5.476], [7.351, 5.458, 3.891], [8.136, 6.959, 7.527], [2.863, 2.231, 0.068], [10.641, 8.477, 8.711], [6.666, 8.981, 3.338], [2.247, 1.861, 4.975], [1.022, 10.18, 4.156], [4.46, 9.329, 5.75], [4.743, 1.024, 7.921], [4.86, 7.181, 3.275], [10.564, 6.396, 4.916], [6.663, 0.903, 10.329], [3.688, 7.875, 0.976], [8.122, 4.381, 6.386], [10.718, 5.209, 7.772], [1.048, 2.443, 2.573], [1.092, 7.044, 0.108], [5.369, 0.327, 2.206], [3.464, 5.182, 9.938], [8.254, 0.121, 2.031], [10.243, 3.474, 4.759], [0.892, 0.697, 9.549], [6.668, 5.5, 9.142]], "Zn": [[4.203, 6.104, 1.864], [0.418, 1.453, 4.196], [0.62, 9.613, 10.259], [8.324, 2.018, 1.676], [4.148, 7.538, 5.049], [9.757, 1.574, 9.003], [1.668, 6.151, 2.526], [0.904, 3.348, 7.668], [0.124, 6.571, 9.275], [6.947, 7.175, 3.36], [10.0, 4.538, 0.631], [6.979, 4.528, 2.007], [5.408, 9.492, 9.63], [6.063, 7.283, 7.669]], "Zr": [[1.365, 8.769, 7.374], [8.735, 2.305, 5.86], [2.628, 3.418, 3.59], [5.683, 1.914, 3.684], [9.435, 4.959, 3.875], [2.946, 10.583, 5.09], [8.332, 10.085, 3.905], [1.396, 5.848, 6.1], [6.213, 4.632, 5.59], [5.052, 9.135, 2.138], [0.809, 1.648, 0.692], [3.006, 7.331, 9.954], [6.529, 2.172, 8.728], [6.044, 10.544, 6.35], [8.646, 5.08, 8.227], [3.801, 2.637, 6.635], [8.177, 10.272, 0.005], [2.878, 0.569, 8.995], [10.073, 7.58, 1.595], [4.842, 1.64, 0.725], [8.758, 8.922, 7.679], [7.193, 7.017, 10.586]]}}, "run_times": ["melt and quench on the learned potential PET-MAD-S 1.6 (with VASP's single points, to correct its pressure), 6 runs (99 to 104 atoms): 7,031 to 8,673 s each on 4 vCPUs (AMD EPYC).", "r²SCAN+rVV10 relaxation in VASP, 6 runs (99 to 104 atoms): 533 to 2,973 s each on 16 vCPUs (AMD EPYC, Intel Xeon).", "r²SCAN response to a field in VASP, 4 runs (99 to 104 atoms): 1,298 to 2,449 s each on 16 vCPUs (AMD EPYC, Intel Xeon).", "r²SCAN+rVV10 force constants in VASP, 4 runs (99 to 104 atoms): 740 to 1,743 s each on 16 vCPUs (AMD EPYC).", "r²SCAN+rVV10 elastic constants in VASP, 6 runs (99 to 104 atoms): 1,644 to 9,402 s each on 16 vCPUs (AMD EPYC, Intel Xeon).", "HSE06 levels in VASP, 4 runs (99 to 104 atoms): 237 to 321 s each on 16 vCPUs (AMD EPYC).", "r²SCAN optical spectrum in VASP, 4 runs (99 to 104 atoms): 753 to 993 s each on 16 vCPUs (AMD EPYC, Intel Xeon)."]}